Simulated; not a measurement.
{"formula": "ZnBr2", "space_group": "I4_1/acd", "property": "a structure, formation energy and energy above competing phases from up to four learned potentials", "method": {"name": "a look by learned potentials, starting from the crystal as relaxed in r²SCAN+rVV10", "program": "UPET 0.3.1; MACE 0.3.16; ASE 3.30", "run_in": "the learned potential PET-MAD", "as_run": ["Learned potentials relaxed the crystal again, with its symmetry kept, so the structure and all values here come from their relaxations and not from DFT's. They give no moments and no gap. This is PET-MAD's structure."], "in_general": "Up to four learned potentials, and not DFT, relax the crystal, its elements and its likeliest competing phases: PET-MAD 1.6 and PET-OMATPES, which learned r²SCAN, and PET-OMat and MACE-MPA-0, which learned PBE. The first that suits it gives the values. None has dispersion or tells magnetic orders apart. For nine in ten dense, nonmagnetic crystals, volume was within 1% of r²SCAN's, and energy above competing phases within 25 meV per atom. ASE relaxes each structure, and our own scripts compare their energies. A gas is taken as a solid, with a fixed correction to r²SCAN's gas in the potentials that learned that functional."}, "notes": ["potential | learned from | space group | volume (Å³ per atom) | formation energy (eV per atom) | height above the lowest mixture (meV per atom) | height above the formula's lowest other listed structure (meV per atom)", "Fixed settings of the potentials' relaxations of a crystal and its competing phases, unless a run says otherwise: BFGS moves the atoms and the cell together, in steps of up to 0.15 Å, until the forces are under 0.003 eV/Å or ten energies in a row lie within 0.04 meV per atom. It stops after 300 steps, or fewer in a cell of over 20 atoms, and has then settled only if its energy moved by under 2 meV per atom in the last fifth of those steps."], "structure": {"origin_choice": 2, "cell": {"a": 11.204, "c": 21.837}, "sites": [["Zn", "32g", 0.1159, 0.1244, 0.3128], ["Br", "16d", 0, 0.25, 0.0042], ["Br", "16e", 0.2429, 0, 0.25], ["Br", "32g", 0.0082, -0.0015, 0.8755]], "relaxed_in": "r²SCAN+rVV10", "starting_structure": "a measured one from the Crystallography Open Database"}, "values": {"volume_in_a_learned_potential_at_its_own_relaxed_structure_in_Å³_per_atom": 31.56, "formation_energy_in_a_learned_potential_at_its_own_relaxed_structures_in_eV_per_atom": -1.052, "energy_above_competing_phases_in_a_learned_potential_at_its_own_relaxed_structures_in_meV_per_atom": -1052}, "notes_on_the_results": {"notes": ["Learned potentials relaxed the crystal again, with its symmetry kept, so the structure and all values here come from their relaxations and not from DFT's. They give no moments and no gap. This is PET-MAD's structure.", "Relaxed ZnBr₂: space group I4_1/acd, 48 atoms in the primitive cell, 31.56 Å³ per atom, 3.95 g/cm³", "{\"group\": \"I4_1/acd\", \"origin\": 2, \"cell\": {\"a\": 11.887, \"c\": 21.442}, \"sites\": [[\"Zn\", \"32g\", 0.1031, 0.1249, 0.3117], [\"Br\", \"16d\", 0, 0.25, 0.0066], [\"Br\", \"16e\", 0.2193, 0, 0.25], [\"Br\", \"32g\", 0.0211, 0.0129, 0.8755]]}", "Neighbours: Zn has 4 Br (1 at 2.41, 2 at 2.42 and 1 at 2.43 Å) [ZnBr₄ tetrahedron, angles 104 to 112°]. Br1 has 2 Zn at 2.42 Å (106° apart). Br2 has 2 Zn at 2.42 Å (110° apart). Br3 has 2 Zn at 2.41 and 2.43 Å (105° apart). The shortest Zn–Zn distance is 3.85 Å.", "PET-MAD | r²SCAN | I4_1/acd | 31.56 | −1.052 | −1052 | −4", "PET-OMATPES | r²SCAN | I4_1/acd | 31.02 | −1.050 | −1050 | −3", "PET-OMat | PBE | I4_1/acd | 36.84 | −0.920 | −920 | −9", "MACE-MPA-0 | PBE | I4_1/acd | 36.17 | −0.910 | −910 | −5", "Each potential's energies are on its own scale. It relaxed the elements too, and the listed phases that were likeliest to compete: 3 other structures of this formula. In PET-MAD the energy above these competing phases is −1052 meV per atom, which is the height above the mixture. The crystal lies within 5 meV per atom of the lowest other listed structure in that potential, which counts as a tie.", "In each potential, the lowest mixture is 67% elemental Br (space group Cmce) and 33% elemental Zn (space group P6_3/mmc), by atoms. In PET-MAD, the formula's lowest other listed structure is ZnBr₂ (structure by analogy, space group P4_2/nmc). In PET-OMATPES, PET-OMat and MACE-MPA-0, it is ZnBr₂ (structure by analogy, space group I-42d).", "In PET-OMat and MACE-MPA-0, which learned PBE, the volume is at least 14% larger than in PET-MAD and PET-OMATPES, which learned r²SCAN, where about 2% is usual.", "Relaxing the crystal took 33 steps in PET-MAD, 27 steps in PET-OMATPES (from PET-MAD's result), 40 steps in PET-OMat and 40 steps in MACE-MPA-0."]}, "run_times": {"this_calculation": ["The learned potentials MACE-MPA-0, PET-MAD, PET-OMat and PET-OMATPES, relaxation in each, 8 runs: from 25 s (2 atoms) to 60 s (48 atoms) on 4 vCPUs, summing to 5.0 min."]}}